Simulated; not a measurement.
{"formula": "CsYbTe4", "space_group": "P4/nbm", "property": "plasma frequency and Fermi velocity", "method": {"name": "r²SCAN+rVV10", "program": "The DFT code and BoltzTraP2 26.3.1", "known_error": "In our tests on 28 metals, its plasma frequencies missed the measured ones by 13% in the median and were mostly too high, most of all in the magnets Fe and FeSn, at 1.7 and 2.6 times the measured."}, "notes": ["BoltzTraP2 interpolated the bands from 320 irreducible k-points. The sums over the Fermi surface are at 300 K, without spin–orbit coupling. The plasma frequency is Drude's, unscreened. All electrons are taken to have one mean free path λ, which isn't calculated. Correlations that make electrons heavier are left out.", "These are the figures of the magnetic order that is given, and can change much with that order.", "The remaining notes are on the crystal's structure and ground state.", "r²SCAN binds trivalent Yb too weakly, by about 0.6 eV for each Yb atom beyond its usual error, and divalent YbCl₂ by 0.4, in our tests against measurement. It also puts Yb's filled 4f levels too high, which narrows the gap of a compound of divalent Yb or closes it.", "r²SCAN+rVV10 can give a metal moments that are too large, or that the real one lacks, and can choose the wrong order."], "caution": "Some of these results are doubtful; see the notes after them.", "values": {"plasma_frequency_eV": 1.42, "rms_fermi_velocity_1e5_m_per_s": 1.96, "resistivity_times_mean_free_path_1e-16_ohm_m2": 80.6, "lowest_plasma_frequency_eV": 0.05, "highest_plasma_frequency_eV": 1.74, "resistivity_times_mean_free_path_along_best_axis_1e-16_ohm_m2": 53.8, "resistivity_times_mean_free_path_along_worst_axis_1e-16_ohm_m2": null}, "structure": {"origin_choice": 2, "cell": {"a": 6.757, "c": 9.623}, "sites": [["Cs", "2a", 0.25, 0.25, 0], ["Yb", "2b", 0.25, 0.25, 0.5], ["Te", "8m", 0.104, 0.896, 0.3029]], "relaxed_in": "r²SCAN+rVV10", "starting_structure": "a guess, made by putting other elements into another crystal's structure, and relaxing or resizing it with learned potentials"}, "ground_state": {"method": "r²SCAN+rVV10", "program": "dft", "energy_above_hull_meV_per_atom": 0, "magnetic_order": "antiferromagnetic"}, "notes_on_the_results": {"notes": ["The plasma frequency is 1.74 eV in the ab plane and 0.05 along c, with a root mean square of 1.42. On their own k-mesh, these sums have 0.74 states per eV and atom at the Fermi level.", "The resistivity times λ is 53.8 × 10⁻¹⁶ Ω m² in the ab plane and 21000 along c, with a harmonic mean of 80.6. A product of over 999 isn't given as a value, since it is only rough, and the k-mesh's noise can make it far too low.", "A plasma frequency under 0.2 eV may be mostly the k-mesh's noise.", "The remaining notes are on the crystal's structure and ground state.", "With an open 4f shell on Yb, the crystal may really have a gap: in our tests r²SCAN left none in NaYbS₂, to which HSE06 gave 2.2 eV."]}, "run_times": {"this_property": ["r²SCAN+rVV10 single point with band energies, 7 runs (12 atoms, 216 k-points, spin-polarised): from 61 s (bands at 30 k-points) to 4.6 min (bands at 320 k-points) on 16 vCPUs (Intel Xeon), summing to 16 min.", "BoltzTraP2, band interpolation and Boltzmann transport, 4 runs (12 atoms, 10 bands): from 3 s (30 irreducible k-points) to 4 s (320 irreducible k-points) on 4 vCPUs (Intel Xeon), summing to 13 s.", "Together these used 4.2 vCPU-hours."]}}